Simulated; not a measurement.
{"formula": "RbCoNp2S4", "space_group": "Cmcm", "property": "Mössbauer parameters", "of": {"nucleus": "237Np"}, "method": {"name": "r²SCAN", "program": "dft", "known_error": "In our tests its isomer shifts missed 6 measured ones by 6 mm/s on average, of a range of 92."}, "notes": ["The parameters are for atoms at rest. They are calculated with harder PAW data than usual. Velocities are for the γ ray of 59.54 keV.", "The isomer shift is against NpAl₂, from the density at the nucleus by a straight line that is fitted to the measured shifts of 6 sites. So few sites, of which only one is in a metal, make the known error itself unsure. The one of Np(VI) was missed by 16 mm/s when it was left out of the fit. We haven't compared this nucleus's calculated couplings with measured ones.", "Spin–orbit coupling is left out, which can move the gradients at and beside Np. In our tests it moved some heavy elements' by next to nothing, and Bi's in Bi₂Se₃ by over half.", "The remaining notes are on the crystal's structure and ground state.", "A partly filled 5f shell has several states in r²SCAN, and a calculation can end in one that is up to 0.1 eV per atom above the lowest, with another gap and another ranking of the magnetic orders. In our tests, r²SCAN's volumes for metals with moments on uranium, plutonium or americium ran from 6% too small to 15% too large.", "The ground state's moments on neptunium are the spins alone, without the orbital moments that spin–orbit coupling brings. The real moments on neptunium, and their order, may be quite different, and in many such metals they vanish.", "DFT can miss strong correlation in the 5f bands of neptunium, so the real states at the Fermi level may be quite different.", "Without a U, r²SCAN can turn an insulating sulfide or selenide with moments into a metal, as r²SCAN did GaV₄S₈ in our tests, though most such metals had no gap in HSE06 either.", "r²SCAN can give a metal moments that are too large, or that the real one lacks, and can choose the wrong order.", "r²SCAN puts the magnetic metals Cr, Fe and Co too low in energy beside many of their compounds, so this crystal's energy above the hull may be too high."], "caution": "Some of these results are doubtful; see the notes after them.", "values": {"sites": {"Np": {"isomer_shift_mm_per_s": 23, "quadrupole_coupling_mm_per_s": null}}}, "structure": {"cell": {"a": 4.034, "b": 14.078, "c": 13.796}, "sites": [["Rb", "4c", 0, 0.1054, 0.25], ["Co", "4c", 0, 0.8378, 0.25], ["Np", "8f", 0, 0.3655, 0.0574], ["S", "4a", 0, 0, 0], ["S", "4c", 0, 0.42, 0.25], ["S", "8f", 0, 0.2594, 0.6138]], "relaxed_in": "r²SCAN", "starting_structure": "a calculated one from the Alexandria database"}, "ground_state": {"method": "r²SCAN", "program": "dft", "energy_above_hull_meV_per_atom": 31, "magnetic_order": "ferrimagnetic", "kind_of_order_is_decided_in_this_method": false}, "notes_on_the_results": {"notes": ["At Np the quadrupole coupling comes out as 8.38 mm/s in size. That isn't given as a value, since a coarser mesh of k-points changes it by 10.16 mm/s.", "No quadrupole coupling is given as a value, since the f shell may be partly filled, and this calculation can't be relied on for which of its orbitals are filled.", "No hyperfine field is given, since at Np it usually comes mostly from the 5f electrons' orbital moment, which needs spin–orbit coupling.", "The remaining notes are on the crystal's structure and ground state.", "The magnetic order is undecided, since the runs disagree on how the lowest states rank.", "Against the structure on which the magnetic orders were first compared, the lowest one's relaxation strains the crystal by up to 1.5% and shifts atoms by up to 0.11 Å."]}, "run_times": {"this_property": ["r²SCAN single point with electric field gradients, 2 runs (16 atoms, spin-polarised, 800 eV cutoff): 29 min (240 k-points) and 70 min (540 k-points) on 32 vCPUs (Intel Xeon).", "r²SCAN single point with electric field gradients, with its SCF unconverged (16 atoms, 240 k-points, spin-polarised, 800 eV cutoff): 43 min on 16 vCPUs (Intel Xeon).", "Together these used 64 vCPU-hours."]}}